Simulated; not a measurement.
{"material": "amorphous Cu₇₀Zr₁₈Si₁₂", "nominal_atomic_percent": {"Cu": 70.0, "Si": 12.0, "Zr": 18.0}, "how_its_cells_were_made": "The learned potential PET-MAD-S 1.6 cooled 6 melts of about 100 atoms (starting temperature 1800 to 2200 K) at 20 to 24 K/ps, with its pressure corrected to DFT's, to 45% of their starting temperature, and then to 300 K in a few ps. VASP, in r²SCAN at one k-point, without spin, then relaxed each glass's atoms and volume at 0 K. So fast a quench leaves more disorder than a real glass has, and the composition may really crystallise or unmix.", "cell": "Number 5 of 6. One cell's values scatter about the glass's.", "atoms_in_the_cell": {"Cu": 70, "Si": 12, "Zr": 18}, "structure": {"method": "A learned potential's quench, relaxed in r²SCAN by VASP.", "cubic_cell_side_angstrom": 11.137, "positions_angstrom": {"Cu": [[7.17, 2.96, 8.73], [6.95, 3.88, 1.99], [2.66, 1.15, 8.14], [0.09, 10.96, 1.24], [1.65, 7.91, 8.74], [6.49, 0.2, 2.05], [3.39, 9.92, 9.71], [1.06, 7.48, 5.6], [7.49, 9.9, 7.37], [5.16, 2.11, 9.99], [7.95, 7.4, 4.04], [0.19, 2.79, 7.02], [7.63, 3.59, 4.76], [8.9, 3.62, 6.95], [5.24, 11.11, 11.09], [1.83, 1.0, 5.69], [2.48, 6.08, 7.1], [6.22, 5.66, 4.15], [0.77, 1.97, 9.36], [1.24, 4.41, 8.4], [7.48, 9.3, 2.66], [8.33, 7.89, 8.61], [4.17, 10.62, 2.35], [10.85, 2.44, 0.5], [2.69, 3.57, 1.83], [9.18, 8.11, 6.11], [9.73, 0.7, 10.44], [5.68, 11.09, 4.37], [9.09, 4.48, 0.88], [10.94, 0.51, 4.05], [4.99, 0.31, 8.4], [8.98, 6.41, 10.45], [3.48, 8.01, 5.96], [10.44, 6.49, 4.41], [7.31, 0.41, 9.23], [5.01, 2.11, 1.41], [6.34, 6.49, 9.62], [5.15, 9.79, 6.55], [4.22, 6.65, 2.1], [1.01, 9.89, 5.3], [2.76, 3.3, 6.29], [4.75, 4.26, 2.84], [2.58, 9.96, 7.31], [4.66, 5.26, 8.24], [4.02, 7.7, 8.35], [2.46, 8.44, 3.71], [2.69, 5.89, 9.62], [0.01, 9.02, 7.29], [0.22, 0.35, 7.32], [2.29, 5.99, 0.91], [4.23, 1.02, 6.17], [6.48, 4.47, 6.77], [4.85, 2.81, 7.66], [0.83, 2.88, 4.42], [5.08, 3.37, 5.19], [0.87, 4.84, 5.82], [8.21, 0.31, 4.06], [9.63, 1.84, 5.54], [11.08, 8.51, 0.65], [0.79, 7.25, 2.5], [1.54, 3.92, 10.82], [9.4, 10.17, 8.68], [9.52, 10.58, 6.01], [0.34, 6.1, 10.48], [9.28, 1.41, 8.06], [8.63, 5.25, 3.18], [8.43, 5.76, 5.79], [1.81, 10.74, 2.97], [8.06, 5.43, 8.31], [4.37, 7.28, 10.82]], "Si": [[3.44, 10.35, 4.8], [6.38, 2.11, 3.49], [5.57, 9.03, 1.13], [7.3, 4.55, 10.52], [3.14, 3.22, 9.19], [8.93, 11.14, 1.8], [0.98, 1.85, 2.35], [9.56, 6.95, 1.7], [7.42, 9.49, 5.1], [10.49, 8.13, 9.54], [4.52, 5.69, 5.84], [10.02, 4.18, 4.86]], "Zr": [[6.43, 7.32, 6.79], [5.92, 9.13, 9.44], [7.56, 1.94, 0.23], [5.21, 8.31, 3.88], [8.45, 9.24, 0.06], [10.6, 6.26, 7.57], [9.87, 3.68, 9.52], [0.25, 4.7, 2.16], [2.67, 8.84, 0.96], [9.33, 2.48, 2.86], [4.58, 4.51, 0.01], [3.45, 1.87, 3.67], [6.98, 1.38, 6.41], [2.67, 1.22, 0.23], [2.63, 5.6, 4.04], [10.17, 9.13, 3.45], [0.81, 10.4, 9.7], [6.83, 6.6, 1.36]]}}, "density": {"method": "The volume that VASP's r²SCAN gave after the learned potential's quench.", "known_error": "Against 31 measured amorphous metals it was 3% high on average, and its root-mean-square error in a change was 9%.", "g_per_cm3": 7.73}, "resistivity": {"method": "Calculated by the Kubo–Greenwood formula, in r²SCAN without spin, by our plane-wave PAW DFT code, at 500 eV on a shifted 3×3×3 mesh. The formula's delta function is broadened to a half-width of 0.1 eV at 1/e of its height. The conductivity is averaged over the axes. The structure is VASP's relaxed one, with no thermal motion, so the temperature enters only by the Fermi function. Spin–orbit coupling, localisation beyond the cell, and a real sample's impurities, voids and surfaces are left out.", "known_error": "It narrowly missed our bar on 93 measured amorphous metals with under 40% of Mn, Fe and Co. It was about 10% low on average, and the root-mean-square error of the logarithm was 26% (32% among films), against 53% for one constant. By a split made afterwards, the 71 that are based on transition metals give 21% against 28%, with 83% of clearly different pairs in the right order, where our bar is 85%. All ten that measure over 300 µΩ cm came out at 0.4 to 0.7 of that. Only one of the 93 held nitrogen, and none was a boride or phosphide of an early transition metal.", "at_300_k_microohm_cm": 162.0, "at_other_broadenings_microohm_cm": {"0.05 eV": 176.0, "0.2 eV": 164.0, "0.4 eV": 159.0}, "notes_on_the_results": {"cautions": ["Among the checked alloys that were calculated at 100 to 200 µΩ cm, one constant did as well as this method (22%), so a small difference from another such alloy may not be real."]}}, "density_of_states": {"method": "Our sums over the same levels, in r²SCAN without spin, by our plane-wave PAW DFT code, each broadened by exp(−x²/s²) with s = 0.15 eV, and counting both spins.", "known_error": "It wasn't checked against measurements. A measured Sommerfeld coefficient is larger than the bare one, by the electrons' coupling to vibrations and spins.", "at_the_fermi_level_per_ev_and_atom": 0.45}, "run_times": ["r²SCAN ground state and Kubo–Greenwood sums in our DFT code (100 atoms): 242 s on 16 vCPUs (AMD EPYC)."]}